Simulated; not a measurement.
{"formula": "Sr4AsPCl2", "space_group": "P2/m", "property": "spin–orbit splittings at the band edges", "method": {"name": "r²SCAN with spin–orbit coupling", "program": "dft", "known_error": "In our tests on 11 semiconductors with no atom heavier than tellurium, r²SCAN's split-off energies were typically 5% under the measured ones (in Carrier and Wei, arXiv:cond-mat/0403409), while its gaps are usually too narrow, and its spin splittings have had only one test against measurement (Sakano et al., arXiv:1205.3005)."}, "notes": ["The bands, and so the gap, were made self-consistent with spin–orbit coupling, with no atom moved.", "The crystal has an inversion, which with time reversal keeps every level twofold, so no band's spins are split.", "Coordinates of k are in the reciprocal axes of the conventional cell.", "The remaining notes are on the crystal's structure and ground state.", "The gap in r²SCAN+rVV10 is typically 20 to 30% too narrow, by our tests."], "values": {"r²SCAN_gap_without_the_coupling_eV": 1.61, "r²SCAN_gap_with_the_coupling_eV": 1.58, "valence_top_at": "Γ", "conduction_bottom_at": "zone-boundary point k = (0.5, 0.5, −0.5)", "valence_spin_splitting_meV": 0, "valence_spin_splitting_coefficient_α_eV_Å": 0, "conduction_spin_splitting_meV": 0, "conduction_spin_splitting_coefficient_α_eV_Å": 0}, "structure": {"cell": {"a": 7.465, "b": 4.451, "c": 7.711, "beta": 110.14}, "sites": [["Sr", "2m", 0.223, 0, 0.7377], ["Sr", "2n", 0.2242, 0.5, 0.2448], ["As", "1a", 0, 0, 0], ["P", "1f", 0, 0.5, 0.5], ["Cl", "1e", 0.5, 0.5, 0], ["Cl", "1g", 0.5, 0, 0.5]], "relaxed_in": "r²SCAN+rVV10", "starting_structure": "a calculated one from the Alexandria database"}, "ground_state": {"method": "r²SCAN+rVV10", "program": "dft", "energy_above_hull_meV_per_atom": 19, "magnetic_order": "none"}, "notes_on_the_results": {"notes": ["Without the coupling, neither edge is a threefold level that lies clear of the other bands, so no split-off energy is given."]}, "run_times": {"this_property": ["r²SCAN single point, 2 runs (8 atoms): 7 s (45 k-points) and 32 s (168 k-points) on 4 vCPUs (Intel Xeon).", "r²SCAN single point with band energies, 3 runs (8 atoms, 45 k-points): from 7 s (bands at 10 k-points) to 34 s (bands at 108 k-points) on 4 vCPUs (Intel Xeon), summing to 71 s.", "r²SCAN+SOC single point with band energies (8 atoms, 45 k-points, with a search for the band edges over many further k-points): 23 s on 16 vCPUs (Intel Xeon).", "Together these used 13 vCPU-minutes."]}}